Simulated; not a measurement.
{"formula": "BaTiO3", "space_group": "P6_3/mmc", "property": "point defect", "of": {"defect": "F on O's site", "site": ["O", "6h", 0.5179, 0.0358, 0.25]}, "method": {"name": "r²SCAN supercell at one k-point, searched from several starting structures in PBEsol, relaxed in VASP, given its energies by single points in our DFT code, corrected for its size, and set against HSE06's band edges", "program": "VASP 6.6.1 for the supercells' structures, with our DFT code for their energies, our DFT code for the band edges and the permittivity, and pydefect 0.10.1 for the correction", "known_error": "Twenty donors' levels were 0.15 eV from measured ones on average, but the seven deeper than 0.1 eV were 0.4 off and the worst 1.4; formation energies were 0.5 eV off for Schottky and Frenkel pairs, nearly all in halides, and a like calculation of neutral oxygen vacancies was 0.8 eV off. All those tests but the oxygen vacancies' had VASP's energies for the supercells, and not our DFT code's. The cells weren't relaxed again in our DFT code, which would usually change the energies only slightly."}, "notes": ["Only the nearest neighbours are listed, so longer bonds may be left out. In such a compound of Ti, HSE06's gap may be too wide as well as too narrow, and the levels' depths err with it. The edges' error also passes into the formation energies of charged states, and of those with a shallow or localised carrier.", "The remaining notes are on the crystal's structure and ground state.", "The crystal lies 8 meV per atom above another structure of this formula, a measured one (COD 9016624) in space group R3m.", "A real form can lie above another if it is made at high pressure or temperature. DFT can also misrank two forms, as r²SCAN puts rutile above anatase, and hcp Co above bcc.", "The gap in r²SCAN is typically 20 to 30% too narrow, by our tests."], "caution": "Some of these results are doubtful; see the notes after them.", "values": {"host_band_gap_eV": 3.32, "stable_charges": [1, 0], "further_charges_may_be_stable": true, "transition_levels": [{"charges": "+1/0", "above_valence_band_eV": null, "below_conduction_band_eV": null}], "formation_energy_with_fermi_level_at_valence_band_top_eV": {"+1": -3.66, "0": null}, "formation_energy_with_fermi_level_in_mid_gap_eV": -2.0, "growth_for_these_energies": {"favours_the_defect": "most", "chemical_potentials_from_elements_at_0_K_eV": {"F": -5.43, "O": -4.85}, "in_equilibrium_with": ["solid BaF₂ from the Materials Project", "solid TiO from the Materials Project"]}, "unpaired_electrons": {"+1": 0, "0": 1}}, "structure": {"cell": {"a": 5.727, "c": 13.954}, "sites": [["Ba", "2b", 0, 0, 0.25], ["Ba", "4f", "1/3", "2/3", 0.097], ["Ti", "2a", 0, 0, 0], ["Ti", "4f", "1/3", "2/3", 0.6537], ["O", "6h", 0.5179, 0.0358, 0.25], ["O", "12k", 0.1652, 0.3304, 0.5806]], "relaxed_in": "r²SCAN", "starting_structure": "a measured one from the Crystallography Open Database"}, "ground_state": {"method": "r²SCAN", "program": "our DFT code", "energy_above_hull_meV_per_atom": 8, "magnetic_order": "none"}, "notes_on_the_results": {"notes": ["The perfect crystal gains by a distortion that a defect or a carrier set off in another calculation, so it is probably unstable at 0 K, and these numbers are for the undistorted form.", "Its formation energy is below zero at every Fermi level, so either the crystal takes up this defect in bulk, or a competing phase that would limit it isn't listed.", "Charges from +1 to −1 were calculated, in a supercell of 90 atoms whose images lie 9.9 Å apart. There, at one mean-value k-point, away from Γ, VASP relaxed ten defect structures with PBEsol, and then, with r²SCAN, the best at each charge that the defect held. A relaxation stops, often at its first step in the second functional, once it is predicted to gain under 4 meV more in the first or 8 meV in the second, and that gain is counted. One that runs out of steps may have up to 50 meV left. The size correction (after Kumagai and Oba) uses a static permittivity taken as 121 to over 200 by axis. In our DFT code's perturbation theory with r²SCAN a polar vibration is imaginary, at 123i cm⁻¹, so the crystal has no static permittivity of its own, and that vibration is taken as real and very soft. Of two sites it is on the one that is lowest at a charge of +1, by 0.38 eV in PBEsol. Its other charges were started only there, and on another site its levels may differ.", "Aligned by the mean electrostatic potential, HSE06's valence-band top lies 0.72 eV below r²SCAN's, and its conduction-band bottom 0.40 eV above r²SCAN's, whose gap is 2.19 eV with the supercell's settings. Unless it is said below, a deep level stays put while those edges move, so its depth changes by that edge's shift.", "The formation energies and levels are from single points in our DFT code with r²SCAN, at the same k-point, on the structures that VASP relaxed: the perfect cell's and the defect's at a charge of +1, and also as the trapped electron distorts it. The elements' energies are our DFT code's too, as the chemical potentials are. The structures, the spins and the orbitals that decide which states count are VASP's. So are r²SCAN's own gap and band edges above.", "It isn't known whether the defect can turn negative.", "At a charge of +1, it has 2 Ti at 2.26 Å, 2 O at 2.61 Å and 4 Ba at 2.72 to 2.89 Å, where O had 2 Ti at 2.00 Å, 2 O at 2.56 Å and 4 Ba at 2.81 to 2.87 Å. At a charge of 0 the defect has the localised electron. 34% of its orbital is on one Ti, with 41% in all on four more Ti, up to 5.7 Å away. The first Ti's 6 bonds to O, of 1.90 to 2.09 Å, change by between −0.03 and +0.07 Å.", "At a charge of −1 the extra electrons spread widely from each of the search's usual starting structures that settled in PBEsol, whose conduction band lies too low. So three distorted starting structures were relaxed again at a k-point where that band lies 0.19 eV higher. None gave a settled structure with those electrons localised in the gap. A DX centre isn't ruled out.", "These further numbers aren't settled. The distortion that traps the electron costs 0.50 eV, so that its light would peak at 2.76 eV.", "At a charge of 0 the electron is loosely trapped. In our tests such ones came out up to 1.1 eV deeper than in HSE06, so that charge's energy and levels aren't settled.", "These numbers aren't settled, and are only for information. With the Fermi level at the valence-band top, the formation energy came out at −0.40 eV at a charge of 0. A localised carrier's energy is from an orbital of the distorted cell without it, and moves with its band edge from r²SCAN to HSE06. Counted from the valence-band top, the runs put the level (+1/0) at 3.26 eV.", "F₂ and O₂ are taken as no richer than at 1000 K and 1 bar, and all else is at 0 K. The supercell's shape and volume were held, and the strain around this F reaches its images, so the formation energies may be too high or too low."]}, "run_times": {"this_property": ["Our DFT code, r²SCAN single point (30 atoms, 32 k-points): 21 s on 4 vCPUs (Intel Xeon Platinum 8488C).", "Our DFT code, HSE06 single point (30 atoms, 32 k-points): 66 s on 16 vCPUs (AMD EPYC).", "Our DFT code, r²SCAN single point with band energies (30 atoms, 75 k-points, bands at 4 k-points): 23 s on 4 vCPUs (Intel Xeon 6975P-C).", "Our DFT code, r²SCAN DFPT Γ-point phonons, permittivity and Born charges with their ground state (30 atoms, 50 k-points, further k-points of its own for the field's response): 1.8 min on 16 vCPUs (AMD EPYC).", "pydefect, finite-size charge corrections, 13 runs: 2 to 4 s each on 4 vCPUs (AMD EPYC), summing to 31 s.", "Our DFT code, r²SCAN single point, 3 runs (90 atoms, 1 k-point): from 51 s to 65 s (both of those: charged cell) on 4 vCPUs (Intel Xeon), summing to 2.9 min.", "Our DFT code, r²SCAN single point with band energies (30 atoms, 75 k-points, bands at 13 k-points): 34 s on 4 vCPUs (Intel Xeon).", "Its runs, timed or not, include those on the perfect crystal, and any on an element, but not those behind its hull of competing phases."]}}